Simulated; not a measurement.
{"material": "amorphous SiO₂/largely crystalline HfO₂ with an oxide layer of 75% Lu and 25% Rb", "family": "dipole layers between amorphous silica and largely crystalline hafnia", "design": {"dopant": "Rb", "codopant": "Lu", "share": 75}, "added_cations_1e14_per_cm2": {"Lu": 5.44, "Rb": 1.81}, "method": "Learned potentials made this structure. NEP89 quenched the two films, and PET-MAD relaxed them, and then, with every mass set to 25 u, melted the middle of the stack at 5000 K, held it at 3200 K for 4.5 ps, cooled it to 1400 K in 9 ps and then to 100 K, and relaxed it. r²SCAN at 500 eV (PAW, Γ point, dipole correction) then relaxed it for up to 12 steps, towards 0.12 eV/Å. Atoms tagged 0 stayed where the potentials put them, and those tagged 2 moved as one body. The undoped stacks' and crystalline oxides' values were calculated beforehand in the DFT code, with the same PAW files. A threshold shift is the vacuum step of a blank, which is the same stack with a layer of HfO₂, less this stack's.", "check_against_measurements": "This method missed its check: for six elements, differences between mean shifts were 0.32 V off, where 0.25 was allowed and predicting no change gives 0.44. That supports a large change's direction, and not its size. The other quantities are unchecked. No measured shift was compared for Lu. No measured shift was compared for Rb.", "limits": "There is no silicon channel, gate metal or fixed charge, and the layer was put at the interface by hand. The potentials have no explicit long-range electrostatics. PET-MAD's energies favour large dipoles more than r²SCAN's do, so it probably exaggerates differences between layers. The slab's free faces can set its gap. The melt's height is fixed by an assumed volume for each oxide, which the added thickness mostly repeats.", "note": "This is one small glass. Its step scatters from glass to glass by 0.6 to 1.2 V, depending on the layer, so only the mean of many is a prediction. A state's shares are as the DFT code divides it among the atoms, and another division would give other shares.", "zero_of_the_shifts": "The blank only adds HfO₂ to HfO₂, which should shift nothing, yet its vacuum step lies 0.26 ± 0.05 V from that of the stack with no layer, for an unknown cause. So the zero of these shifts is unsure by about that much, and those from the blank were mostly more negative than the measured ones.", "threshold_shift_of_all_cells_V": {"mean": -0.663, "standard_error": 0.092, "cells": 127, "mean_from_the_stack_with_no_layer": -0.401}, "r2SCAN": {"vacuum_step_hafnia_less_silica_eV": 0.252, "slab_gap_eV": 3.924, "highest_filled_state_shares": {"Si": 0.0, "O": 0.9, "Hf": 0.03, "Rb": 0.0, "Lu": 0.06}, "lowest_empty_state_shares": {"Si": 0.24, "O": 0.7, "Hf": 0.0, "Rb": 0.04, "Lu": 0.01}, "threshold_shift_V": -2.093, "largest_force_left_eV_per_angstrom": 0.09, "dopants": {"Lu": {"effective_coordination_number": 5.76, "oxygen_bond_angstrom": 2.22, "share_of_its_oxygens_on_Si": 0.56, "share_of_its_oxygens_on_Hf": 0.48}, "Rb": {"effective_coordination_number": 5.88, "oxygen_bond_angstrom": 2.981, "share_of_its_oxygens_on_Si": 0.77, "share_of_its_oxygens_on_Hf": 0.15}}, "Si_O_Si_bridges": 42, "oxygens_on_one_Si": 12, "O_O_bonds": 0}, "structure_from_the_learned_potentials": {"cell_angstrom": [10.5, 10.5, 29.0], "elements": "Si O O O O Si Si O O O Si O Si O O Si Si O Si Si O O O O O O O Si O O Si O O O O O O O Si O Si Si O O Si O Si O O O O Si O O O O Si O O O Si O O Si O O Si O O Si Si Si O O O O Hf O O Hf Hf O O O O O Hf O O O O O Hf O O O Hf O O O O O O Hf O O Hf Hf Hf O O O O O Hf O O Hf Hf Hf O O Hf O O Hf O O O O Hf Hf O O Hf O Hf O Hf Hf O Hf Hf O Rb O Lu O Lu O Lu Lu Lu O Rb O O O O O Lu O", "tags": "111110100100100011010101010011010011110010011010100100100001111001011011112111211211121112121122212211112122121221111112222221212122112222122222111111111111111111", "positions_angstrom": [[7.628, 3.924, 14.962], [8.209, 4.245, 13.428], [1.656, 6.289, 12.062], [9.291, 7.59, 13.533], [6.036, 3.691, 14.873], [1.683, 9.349, 5.982], [9.206, 6.877, 9.716], [3.358, 4.165, 8.578], [4.925, 0.256, 5.74], [8.612, 8.008, 10.756], [9.61, 0.079, 6.167], [5.833, 0.377, 8.207], [3.138, 1.415, 11.403], [0.012, 7.313, 8.859], [5.95, 8.423, 5.411], [5.747, 9.278, 8.477], [8.301, 1.744, 10.1], [4.12, 5.419, 12.739], [7.364, 8.308, 6.255], [6.976, 0.205, 12.449], [2.105, 6.207, 7.826], [0.112, 3.993, 12.181], [8.967, 1.576, 5.989], [2.03, 5.548, 18.289], [4.511, 8.769, 7.531], [5.338, 8.826, 9.96], [7.072, 8.589, 7.838], [4.584, 9.181, 5.937], [8.376, 9.919, 12.722], [1.486, 1.108, 11.617], [1.116, 0.447, 8.288], [6.515, 1.162, 13.613], [8.209, 4.13, 6.679], [3.106, 8.949, 5.259], [9.551, 1.968, 13.206], [0.596, 3.857, 16.516], [8.398, 3.134, 10.99], [3.795, 10.466, 11.468], [8.014, 2.541, 6.911], [8.266, 6.064, 8.579], [9.099, 3.298, 12.468], [0.682, 6.831, 7.454], [0.907, 7.991, 6.376], [0.14, 9.28, 11.866], [4.707, 9.149, 11.425], [1.533, 2.036, 8.273], [9.177, 8.574, 12.294], [8.243, 2.182, 8.483], [1.416, 4.846, 9.979], [2.145, 10.183, 7.294], [6.48, 2.259, 6.503], [0.42, 0.058, 10.936], [10.131, 0.107, 7.724], [10.202, 5.732, 6.798], [5.963, 9.409, 12.362], [7.892, 6.78, 6.086], [8.597, 5.654, 7.03], [3.987, 2.076, 7.313], [8.492, 9.428, 5.847], [9.675, 5.807, 10.838], [0.619, 5.274, 11.31], [3.608, 6.259, 10.204], [9.681, 0.916, 10.362], [5.31, 1.259, 6.944], [0.48, 10.253, 5.288], [3.498, 2.004, 9.958], [3.064, 2.584, 8.511], [1.294, 10.129, 9.658], [3.774, 7.973, 12.045], [2.675, 5.5, 9.146], [3.302, 6.42, 11.842], [1.609, 4.898, 15.752], [2.373, 0.408, 17.967], [6.094, 2.982, 18.011], [2.144, 9.452, 21.927], [9.059, 10.006, 18.692], [7.254, 9.408, 18.005], [8.793, 3.175, 18.65], [9.142, 9.452, 21.925], [3.877, 9.467, 18.509], [2.013, 7.015, 19.611], [3.894, 9.126, 23.74], [3.838, 8.091, 19.974], [8.232, 7.726, 17.523], [0.607, 0.248, 20.038], [2.14, 1.48, 21.725], [0.299, 4.214, 18.579], [3.925, 1.971, 15.546], [3.893, 5.589, 20.054], [5.643, 4.201, 21.925], [7.388, 5.53, 19.904], [9.144, 4.204, 21.929], [5.601, 6.957, 19.587], [5.413, 0.356, 17.93], [3.893, 1.434, 23.68], [0.392, 6.686, 23.69], [3.895, 0.065, 22.209], [9.358, 5.616, 18.054], [7.393, 6.684, 23.685], [2.144, 4.204, 21.924], [0.96, 0.946, 14.872], [7.359, 0.78, 19.972], [3.911, 0.326, 20.081], [5.584, 1.644, 19.491], [0.396, 3.874, 23.739], [0.341, 5.603, 20.15], [5.643, 7.98, 23.315], [0.392, 0.067, 22.21], [7.451, 4.58, 17.998], [7.392, 3.875, 23.741], [10.43, 1.184, 17.49], [0.392, 9.128, 23.738], [9.141, 1.481, 21.729], [0.434, 2.75, 19.97], [3.812, 4.453, 18.355], [5.563, 5.55, 18.056], [7.136, 0.895, 10.889], [9.345, 1.393, 19.502], [8.976, 7.031, 19.509], [9.142, 7.981, 23.316], [9.144, 6.732, 21.731], [3.894, 6.684, 23.687], [5.642, 2.729, 23.315], [5.641, 1.48, 21.729], [0.393, 1.434, 23.682], [2.195, 1.692, 19.68], [7.391, 9.126, 23.74], [7.485, 10.394, 16.26], [5.641, 6.728, 21.732], [7.274, 8.153, 19.867], [9.143, 2.729, 23.315], [2.142, 7.982, 23.319], [1.826, 4.066, 14.336], [4.011, 2.9, 19.762], [0.393, 5.319, 22.216], [5.644, 9.451, 21.923], [3.894, 5.318, 22.214], [7.394, 1.433, 23.686], [0.517, 9.654, 18.051], [7.394, 5.316, 22.214], [2.142, 6.732, 21.734], [2.143, 2.729, 23.311], [7.394, 0.067, 22.212], [3.893, 3.875, 23.739], [6.462, 5.302, 11.18], [2.244, 8.385, 17.98], [1.164, 2.336, 13.394], [2.196, 3.082, 18.221], [4.028, 3.798, 14.302], [5.443, 8.298, 17.987], [6.054, 1.541, 15.794], [9.412, 7.089, 15.791], [9.401, 0.724, 15.624], [8.14, 2.544, 15.648], [1.917, 8.659, 14.422], [0.888, 6.315, 15.592], [7.929, 5.173, 15.954], [3.325, 2.42, 12.617], [0.225, 8.057, 19.416], [3.219, 4.743, 16.215], [1.982, 1.916, 16.451], [10.294, 9.123, 16.251]]}, "structure_after_r2SCAN": {"cell_angstrom": [10.5, 10.5, 29.0], "elements": "Si O O O O Si Si O O O Si O Si O O Si Si O Si Si O O O O O O O Si O O Si O O O O O O O Si O Si Si O O Si O Si O O O O Si O O O O Si O O O Si O O Si O O Si O O Si Si Si O O O O Hf O O Hf Hf O O O O O Hf O O O O O Hf O O O Hf O O O O O O Hf O O Hf Hf Hf O O O O O Hf O O Hf Hf Hf O O Hf O O Hf O O O O Hf Hf O O Hf O Hf O Hf Hf O Hf Hf O Rb O Lu O Lu O Lu Lu Lu O Rb O O O O O Lu O", "tags": "111110100100100011010101010011010011110010011010100100100001111001011011112111211211121112121122212211112122121221111112222221212122112222122222111111111111111111", "positions_angstrom": [[7.808, 4.192, 14.835], [8.341, 4.42, 13.284], [1.714, 6.392, 11.998], [9.264, 7.649, 13.451], [6.219, 3.98, 14.757], [1.683, 9.349, 5.982], [9.194, 6.927, 9.702], [3.358, 4.165, 8.578], [4.925, 0.256, 5.74], [8.607, 8.096, 10.699], [9.61, 0.079, 6.167], [5.833, 0.377, 8.207], [3.207, 1.41, 11.357], [0.012, 7.313, 8.859], [5.95, 8.423, 5.411], [5.747, 9.278, 8.477], [8.34, 1.78, 10.088], [4.222, 5.433, 12.546], [7.364, 8.308, 6.255], [7.034, 0.322, 12.429], [2.105, 6.207, 7.826], [0.174, 4.076, 12.118], [8.967, 1.576, 5.989], [2.297, 5.921, 18.032], [4.511, 8.769, 7.531], [5.415, 8.833, 9.976], [7.072, 8.589, 7.838], [4.584, 9.181, 5.937], [8.432, 10.027, 12.664], [1.55, 1.157, 11.552], [1.116, 0.447, 8.288], [6.62, 1.355, 13.535], [8.209, 4.13, 6.679], [3.106, 8.949, 5.259], [9.655, 2.054, 13.153], [0.822, 4.184, 16.316], [8.465, 3.183, 10.937], [3.809, 10.445, 11.433], [8.014, 2.541, 6.911], [8.266, 6.064, 8.579], [9.177, 3.369, 12.399], [0.682, 6.831, 7.454], [0.907, 7.991, 6.376], [0.176, 9.324, 11.842], [4.786, 9.186, 11.437], [1.533, 2.036, 8.273], [9.195, 8.66, 12.244], [8.243, 2.182, 8.483], [1.412, 4.879, 9.969], [2.145, 10.183, 7.294], [6.48, 2.259, 6.503], [0.46, 0.101, 10.922], [10.131, 0.107, 7.724], [10.202, 5.732, 6.798], [6.01, 9.528, 12.387], [7.892, 6.78, 6.086], [8.597, 5.654, 7.03], [3.987, 2.076, 7.313], [8.492, 9.428, 5.847], [9.692, 5.905, 10.85], [0.648, 5.385, 11.293], [3.603, 6.356, 10.12], [9.726, 0.956, 10.333], [5.31, 1.259, 6.944], [0.48, 10.253, 5.288], [3.565, 1.961, 9.902], [3.064, 2.584, 8.511], [1.31, 10.121, 9.643], [3.89, 7.992, 12.054], [2.675, 5.5, 9.146], [3.354, 6.481, 11.761], [1.834, 5.178, 15.502], [2.62, 0.745, 17.78], [6.434, 3.269, 17.795], [2.424, 9.817, 21.698], [9.343, 10.297, 18.524], [7.5, 9.771, 17.887], [9.089, 3.545, 18.458], [9.422, 9.817, 21.696], [4.135, 9.805, 18.314], [2.292, 7.353, 19.386], [4.174, 9.491, 23.51], [4.108, 8.452, 19.773], [8.431, 8.055, 17.377], [0.886, 0.598, 19.813], [2.42, 1.844, 21.496], [0.556, 4.568, 18.38], [4.15, 2.189, 15.458], [4.139, 5.955, 19.813], [5.923, 4.565, 21.696], [7.678, 5.888, 19.68], [9.424, 4.569, 21.7], [5.866, 7.296, 19.364], [5.665, 0.696, 17.735], [4.173, 1.798, 23.45], [0.672, 7.05, 23.461], [4.175, 0.43, 21.98], [9.645, 5.996, 17.801], [7.673, 7.049, 23.456], [2.424, 4.569, 21.695], [1.21, 1.176, 14.746], [7.625, 1.097, 19.714], [4.188, 0.693, 19.863], [5.846, 1.996, 19.297], [0.676, 4.239, 23.51], [0.628, 5.952, 19.919], [5.923, 8.345, 23.086], [0.672, 0.432, 21.981], [7.73, 4.915, 17.811], [7.672, 4.239, 23.512], [10.648, 1.499, 17.295], [0.672, 9.493, 23.509], [9.421, 1.845, 21.5], [0.696, 3.088, 19.761], [4.048, 4.813, 18.118], [5.829, 5.857, 17.848], [7.16, 0.944, 10.845], [9.624, 1.73, 19.274], [9.234, 7.406, 19.3], [9.422, 8.345, 23.087], [9.424, 7.096, 21.502], [4.174, 7.049, 23.458], [5.922, 3.093, 23.086], [5.921, 1.844, 21.5], [0.673, 1.799, 23.453], [2.459, 2.048, 19.475], [7.671, 9.49, 23.511], [7.734, 10.691, 16.122], [5.921, 7.092, 21.503], [7.521, 8.51, 19.704], [9.423, 3.094, 23.086], [2.422, 8.346, 23.09], [2.035, 4.261, 14.131], [4.292, 3.269, 19.504], [0.674, 5.684, 21.987], [5.924, 9.815, 21.694], [4.174, 5.683, 21.985], [7.674, 1.798, 23.457], [0.778, 9.972, 17.849], [7.674, 5.681, 21.984], [2.422, 7.096, 21.505], [2.423, 3.094, 23.082], [7.674, 0.432, 21.983], [4.173, 4.24, 23.51], [6.668, 5.645, 11.384], [2.526, 8.721, 17.742], [1.31, 2.522, 13.25], [2.427, 3.451, 18.034], [4.226, 3.906, 14.141], [5.701, 8.637, 17.788], [6.285, 1.825, 15.765], [9.641, 7.342, 15.697], [9.614, 0.979, 15.43], [8.353, 2.833, 15.512], [2.327, 8.966, 14.478], [1.144, 6.601, 15.295], [8.146, 5.469, 15.768], [3.447, 2.445, 12.527], [0.508, 8.391, 19.195], [3.444, 5.01, 15.967], [2.186, 2.237, 16.294], [10.528, 9.394, 16.071]]}, "run_times": ["melt and quench of 2 cells with the learned potential PET-MAD, 64 runs (162 atoms): 2,003 to 5,338 s each on 4 vCPUs (AMD EPYC, Intel Xeon).", "r²SCAN relaxation, 128 runs (162 atoms): 145 to 901 s each on 16 vCPUs (AMD EPYC, Intel Xeon).", "HSE06 single point, 4 runs (162 atoms): 586 to 920 s each on 16 vCPUs (AMD EPYC, Intel Xeon)."]}